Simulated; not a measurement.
{"formula": "Ba2HfO4", "space_group": "I4/mmm", "property": "vacancy", "of": {"defect": "Hf vacancy", "charge": 0}, "method": {"name": "r²SCAN supercell, relaxed in a fixed cell", "program": "dft", "known_error": "In 25 pure metals the vacancy's energy was 0.3 eV from the measured one on average and up to 1.1 eV off, and five vacancies other than O's in compounds with a gap were 0.2 to 1.1 eV too low; no alloy or metallic compound was checked, and of magnetic compounds only two oxides, whose O vacancies were 0.3 and 0.9 eV too high."}, "notes": ["It is in a supercell of 63 atoms that repeats every 11.1 Å.", "In the compound the chemical potential of Hf is at most its element's, and wherever it is lower, the vacancy costs less by as much.", "Only the neutral defect was calculated, though in a crystal with a gap a charged one may cost less.", "The values leave out spin–orbit coupling.", "The remaining notes are on the crystal's structure and ground state.", "The gap in r²SCAN is typically 20 to 30% too narrow, by our tests."], "caution": "Some of these results are doubtful; see the notes after them.", "values": {"formation_energy_with_its_atom_put_in_its_element_eV": 16.12, "the_same_with_no_atom_moved_eV": 17.96, "element_as": "hcp Hf (space group P6_3/mmc)", "change_of_net_moment_muB": 2.0}, "structure": {"cell": {"a": 4.166, "c": 13.482}, "sites": [["Ba", "4e", 0, 0, 0.3524], ["Hf", "2a", 0, 0, 0], ["O", "4c", 0, 0.5, 0], ["O", "4e", 0, 0, 0.1561]], "relaxed_in": "r²SCAN", "starting_structure": "a calculated one from the Materials Project"}, "ground_state": {"method": "r²SCAN", "program": "dft", "energy_above_hull_meV_per_atom": 0, "magnetic_order": "none"}, "notes_on_the_results": {"notes": ["Relaxing moves the nearest atoms: 6 O by between 0.90 Å inwards and 0.32 Å outwards. That counts only the distance from the site, and the whole move is up to 1.76 Å. The distances that shorten by 0.4 Å or more, to under 3.6 Å, are 1 O–O from 2.96 to 1.29 Å, 2 Ba–O from 5.07 to 3.51 Å, 2 O–O from 2.95 to 2.43 Å and 1 O–O from 4.17 to 2.96 Å.", "The crystal's gap in r²SCAN is 3.84 eV, and the vacancy leaves 1.0 electrons in it, about 0.4 eV above the valence band, and 1.0 empty states in it, about 0.5 eV above the valence band, and 1.0 empty states in it, about 1.0 eV above the valence band.", "Many real oxides, nitrides and halides trap a hole on one or two anions beside a cation's vacancy, and a functional without exact exchange tends to spread it. So such a vacancy's empty levels may lie much deeper in the gap, and nothing here shows that it is a shallow acceptor.", "A learned potential (PET-OMat) gave DFT its first guess. It also pushed the atoms around this vacancy to look for other minima, and the lowest that it reached in that way led DFT to the form that counts. Such a search can miss a still lower one. Four further starting structures for DFT had a new bond or two between the vacancy's anions. Those gave no clearly lower form. Also relaxed: the same site from a starting structure with bonded anions, 0.48 eV higher (its largest move is O's 0.81 Å, its shortest new contact is O–O at 1.33 Å and its highest filled level lies about 0.6 eV above the valence band); the same site from its first guess, 0.63 eV higher (its largest move is O's 0.30 Å); the same site from a starting structure with bonded anions, 1.01 eV higher (its largest move is O's 1.33 Å, its shortest new contact is O–O at 1.48 Å and its highest filled level lies about 0.6 eV above the valence band); the same site from a starting structure with bonded anions, 2.71 eV higher."]}, "run_times": {"this_property": ["The learned potential PET-OMat, relaxations of a supercell with a vacancy (62 atoms, 1 defect position): 70 s on 16 vCPUs (AMD EPYC).", "r²SCAN relaxation in a fixed cell, 11 runs (2×2×2 k-mesh): from 28 s (62 atoms, 5 steps) to 2.3 min (62 atoms, spin-polarised, 9 steps) on 16 vCPUs (AMD EPYC), summing to 13 min.", "r²SCAN relaxation in a fixed cell, 2 runs (62 atoms, 2×2×2 k-mesh): 63 s (6 steps) and 2.1 min (spin-polarised, 7 steps) on 4 vCPUs (Intel Xeon 6975P-C).", "r²SCAN single point, 17 runs (62 atoms, spin-polarised): from 28 s to 86 s (both of those: 2×2×2 k-mesh) on 16 vCPUs (AMD EPYC), summing to 16 min.", "r²SCAN single point, 4 runs: from 5 s (7 atoms, 72 k-points) to 84 s (62 atoms, 2×2×2 k-mesh, spin-polarised) on 4 vCPUs, summing to 2.5 min.", "Together these used 8.3 vCPU-hours.", "Its runs, timed or not, include those on the perfect crystal, but not any shared ones behind its element's energy."]}}